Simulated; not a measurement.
{"formula": "La6Al2Sn", "space_group": "Immm", "property": "Bader charges", "method": {"name": "r²SCAN, with Bader's analysis of the density", "program": "our DFT code", "known_error": "In our tests on over 100 crystals, our DFT code's and VASP's mean charges of an element differed by 0.01 e in the median, and by about 0.3 e at most, in perchlorates, where our DFT code's match a calculation with all the electrons."}, "notes": ["Sites are numbered by element in the order of the structure's list, and are given only where an element's atoms differ by 0.05 e or more.", "A Bader charge is not an oxidation state: in a salt it's usually smaller, and in an alloy it also counts how the atoms share the space.", "Our own script averages the atoms' charges, and gives any maximum of the density on a bond between two like atoms of a non-metal or metalloid to those atoms.", "Electrons between the atoms, as in an electride, count as an atom's unless the density has a maximum there.", "The values leave out spin–orbit coupling."], "caution": "The crystal's structure or ground state is in some doubt; see the notes after the results.", "structure": {"cell": {"a": 10.454, "b": 10.28, "c": 11.128}, "sites": [["La", "8l", 0, 0.2114, 0.1746], ["La", "8m", 0.2987, 0, 0.2412], ["La", "8n", 0.318, 0.2735, 0], ["Al", "4e", 0.1298, 0, 0], ["Al", "4i", 0, 0, 0.3816], ["Sn", "2b", 0, 0.5, 0.5], ["Sn", "2d", 0.5, 0, 0.5]], "relaxed_in": "r²SCAN", "starting_structure": "a calculated one from the Alexandria database"}, "values": {"mean_charges_e": {"La": 0.82, "Al": -1.44, "Sn": -2.02}, "charges_of_unlike_sites_e": {"La1": 0.83, "La2": 0.71, "La3": 0.92, "Al1": -1.37, "Al2": -1.52, "Sn1": -1.95, "Sn2": -2.09}, "mean_basin_volumes_Å3": {"La": 31.5, "Al": 31.5, "Sn": 47.0}}, "ground_state": {"method": "r²SCAN", "program": "our DFT code", "energy_above_hull_meV_per_atom": 72, "magnetic_order": "ferromagnetic", "kind_of_order_is_decided_in_this_method": false}, "notes_on_the_results": {"notes": ["The remaining notes are on the crystal's structure and ground state.", "The magnetic order is undecided, since the lowest states are too close to rank with confidence. DFT often gives a metal weak moments that the real one lacks, so this one's may not be real."]}, "run_times": {"this_property": ["Our DFT code, r²SCAN single point with Bader charges (18 atoms, 192 k-points, spin-polarised): 83 s on 16 vCPUs (AMD EPYC)."]}}